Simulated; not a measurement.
{"formula": "YMgB5O10", "space_group": "P2_1/c", "property": "relaxed structure and formation energy", "method": {"name": "r²SCAN", "program": "dft", "known_error": "On oxides and halides in our tests, it missed measured formation enthalpies by 0.07 eV per atom and volumes by 1% on average. Its competing phases and elements may have used any of our builds. Put on one zero, their energies agreed within 0.13 meV per atom in nine of ten, but about one magnetic run in fifty ended in another state."}, "notes": ["A learned potential took the relaxation's first steps, and DFT finished it. No distortion of lower symmetry was looked for, except any that an order of spins or orbitals brings, so the crystal may be unstable against one.", "The hull is built from a list of measured and predicted phases of these elements, in the same method. Most of those were relaxed by a learned potential and then loosely by DFT, which in a few left the potential's cell as it was.", "In our tests the cohesive energies of 22 transition metals missed by 0.4 eV per atom on average, and a compound carries its elements' errors in proportion.", "A label such as B1 counts that element's sites, in the structure's order.", "Our list of phases has no other structure of this formula, so none was compared.", "The gap in r²SCAN is typically 20 to 30% too narrow, by our tests."], "structure": {"cell": {"a": 8.545, "b": 7.576, "c": 12.268, "beta": 130.49}, "sites": [["Y", "4e", 0.0537, 0.1885, 0.2397], ["Mg", "4e", 0.4726, 0.5914, 0.8719], ["B", "4e", 0.0876, 0.6732, 0.6048], ["B", "4e", 0.1537, 0.5994, 0.9948], ["B", "4e", 0.2775, 0.0316, 0.0546], ["B", "4e", 0.3421, 0.5762, 0.258], ["B", "4e", 0.4768, 0.1889, 0.9113], ["O", "4e", 0.0253, 0.7285, 0.9796], ["O", "4e", 0.0929, 0.1072, 0.9174], ["O", "4e", 0.1165, 0.5494, 0.8748], ["O", "4e", 0.1959, 0.7097, 0.231], ["O", "4e", 0.234, 0.5282, 0.6481], ["O", "4e", 0.3128, 0.0893, 0.8033], ["O", "4e", 0.3128, 0.5337, 0.127], ["O", "4e", 0.3271, 0.6269, 0.5086], ["O", "4e", 0.4223, 0.1499, 0.4269], ["O", "4e", 0.4524, 0.1506, 0.1341]], "relaxed_in": "r²SCAN", "before_relaxation": {"source": "a calculated one from the Open Quantum Materials Database", "space_group": "P2_1/c", "cell": {"a": 8.493, "b": 7.548, "c": 12.196, "beta": 130.1}, "sites": [["Y", "4e", 0.0557, 0.1858, 0.2383], ["Mg", "4e", 0.4704, 0.5916, 0.8713], ["B", "4e", 0.0862, 0.6737, 0.6052], ["B", "4e", 0.1541, 0.5991, 0.9944], ["B", "4e", 0.2779, 0.0325, 0.0545], ["B", "4e", 0.3413, 0.5757, 0.2575], ["B", "4e", 0.4767, 0.19, 0.9115], ["O", "4e", 0.0233, 0.7272, 0.9799], ["O", "4e", 0.0944, 0.1073, 0.9166], ["O", "4e", 0.1172, 0.5508, 0.8734], ["O", "4e", 0.1948, 0.7093, 0.2318], ["O", "4e", 0.2332, 0.5266, 0.649], ["O", "4e", 0.3118, 0.0908, 0.8028], ["O", "4e", 0.3137, 0.5325, 0.1266], ["O", "4e", 0.327, 0.6274, 0.5085], ["O", "4e", 0.4215, 0.148, 0.4271], ["O", "4e", 0.4533, 0.1522, 0.1346]]}}, "values": {"formation_energy_eV_per_atom": -2.907, "energy_above_hull_meV_per_atom": 0, "cohesive_energy_eV_per_atom": 6.74, "band_gap_eV": 6.76, "gap_is_direct": false, "least_direct_gap_eV": 6.8, "density_g_per_cm3": 3.6, "volume_Å3_per_atom": 8.88, "magnetic_order": "none", "dimensions_of_bonding": 3, "is_polar": false, "nearest_neighbours_Å": {"B–O": 1.34, "Mg–O": 2.05, "Y–O": 2.26}, "neighbours": {"Y": "10 O at 2.26 to 2.93 Å", "Mg": "6 O at 2.05 to 2.35 Å", "B1, B3 and B4": "4 O at 1.45 to 1.50 Å", "B2 and B5": "3 O at 1.34 to 1.39 Å", "O1 and O6": "2 B at 1.37 to 1.46 Å (120 to 121° apart) and 1 Y at 2.39 to 2.47 Å", "O2": "2 B at 1.47 and 1.48 Å (124° apart) and 2 Y at 2.51 and 2.68 Å", "O3": "1 B at 1.34 Å and 2 Y at 2.26 and 2.32 Å", "O4": "2 B at 1.47 and 1.48 Å (121° apart), 1 Mg at 2.35 Å and 1 Y at 2.39 Å", "O5": "2 B at 1.48 and 1.49 Å (122° apart), 1 Mg at 2.16 Å and 1 Y at 2.93 Å", "O7 and O10": "2 B at 1.36 to 1.49 Å (118 to 123° apart) and 1 Mg at 2.06 to 2.07 Å", "O8": "2 B at 1.36 and 1.50 Å (121° apart) and 1 Y at 2.69 Å", "O9": "1 B at 1.36 Å, 2 Mg at 2.05 and 2.09 Å and 1 Y at 2.43 Å"}, "shortest_distances_of_other_pairs_Å": {"Y–B": 2.72, "Mg–Mg": 3.18, "Y–Mg": 3.52, "Y–Y": 3.94}, "lowest_mixture_of_other_formulas": [{"formula": "MgB4O7", "space_group": "Pbca", "share_of_atoms": 0.706, "formation_energy_eV_per_atom": -2.694, "structure_is_from": "the Materials Project"}, {"formula": "YBO3", "space_group": "Cmcm", "share_of_atoms": 0.294, "formation_energy_eV_per_atom": -3.377, "structure_is_from": "the Materials Project"}], "energy_above_that_mixture_meV_per_atom": -12}, "notes_on_the_results": {"notes": ["Through its 10 O, Y shares edges with 2 Y, 1 Mg and 5 B, and corners with 2 Mg and 7 B. Through its 6 O, Mg shares edges with 1 Y, 1 Mg and 2 B, and corners with 2 Y and 6 B. Through its 3 to 4 O, each B shares edges with 0 to 2 Y and 0 to 1 Mg, and corners with 1 to 2 Y, 0 to 2 Mg and 2 to 4 B (B–O–B 118 to 124°).", "The formation energy is relative to hcp Y (ferromagnetic in r²SCAN, unlike the real metal; the moments lower that metal by about 40 meV per Y atom), hcp Mg, α-rhombohedral B and O₂ molecules.", "The relaxed crystal is itself among the listed phases, one from OQMD.", "No moments survive from a start with parallel spins.", "The band gap is indirect, from the zone-boundary point k = (0.5, 0.5, 0) to Γ. The least direct gap lies at Γ. Here k is in the reciprocal axes of the conventional cell."]}, "run_times": {"relaxation_and_ground_state": ["The learned potential PET-MAD, first guess at the structure, which DFT may not use (68 atoms): 28 s on 4 vCPUs (AMD EPYC).", "r²SCAN single point, 2 runs (68 atoms): 18 s (3×3×3 k-mesh, spin-polarised) and 19 s (72 k-points) on 16 vCPUs (AMD EPYC).", "r²SCAN relaxation (68 atoms, 3×3×3 k-mesh, 5 steps): 19 s on 16 vCPUs (AMD EPYC).", "r²SCAN single point with band energies, 3 runs (68 atoms, 3×3×3 k-mesh): from 16 s (bands at 11 k-points) to 40 s (bands at 69 k-points) on 16 vCPUs (AMD EPYC), summing to 82 s.", "Together these used 39 vCPU-minutes."]}}